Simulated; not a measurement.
{"formula": "CePdSb", "space_group": "P6_3/mmc", "property": "phonon spectrum", "method": {"name": "harmonic phonons by finite displacements in r²SCAN", "program": "The DFT code for the forces and phonopy 4.13 for the interpolation, with our own scripts for the force constants and sums", "known_error": "Our tests against measurement had no spectrum whose electrons changed their state."}, "notes": ["The values leave out spin–orbit coupling.", "The remaining notes are on the crystal's structure and ground state.", "r²SCAN leaves the 4f electron of trivalent Ce at the Fermi level, which can make an insulator a metal. A partly filled 4f shell has several states in r²SCAN, and a calculation can end in one that is up to 0.1 eV per atom above the lowest.", "In our tests on intermetallic compounds and pnictides of trivalent Ce, HSE06 closed so narrow a gap in about half, and widened it in most others. So the gap in r²SCAN can be too wide as well as too narrow, and the crystal may be a metal.", "r²SCAN can choose the wrong magnetic order, or give one to a crystal that really has none."], "caution": "Some of these results are doubtful; see the notes after them.", "values": {"has_imaginary_modes": null, "highest_frequency_cm-1": null, "mean_frequency_cm-1": null, "zero_point_energy_meV_per_atom": null, "vibrational_entropy_J_per_K_mol_atoms": null, "isochoric_heat_capacity_J_per_K_mol_atoms": null}, "structure": {"cell": {"a": 4.608, "c": 8.114}, "sites": [["Ce", "2a", 0, 0, 0], ["Pd", "2c", "1/3", "2/3", 0.25], ["Sb", "2d", "1/3", "2/3", 0.75]], "relaxed_in": "r²SCAN", "starting_structure": "a calculated one from the Materials Project"}, "ground_state": {"method": "r²SCAN", "program": "dft", "energy_above_hull_meV_per_atom": 0, "magnetic_order": "antiferromagnetic", "kind_of_order_is_decided_in_this_method": false}, "notes_on_the_results": {"notes": ["The spectrum isn't settled, since shifts of the atoms by about 0.003 Å changed the energy or the moments by more than harmonic forces allow.", "So the following numbers, which the forces give all the same, don't count as values. They may be far off, and show neither that the crystal is stable nor that it would distort. They were found by frozen waves at 6 distinct wavevectors, interpolated by phonopy from a superlattice that is at least 9 Å across. Its magnetic state has less symmetry than its space group, as has any distortion that comes with it, which can split modes, and where it makes two kinds of one named point, the softer is listed. The lowest mode is 76i cm⁻¹ at L.", "At Γ the optical modes are at 44i, 49, 67, 68, 79, 79, 98, 99, 99, 112, 143, 186, 186, 188 and 188 cm⁻¹. The whole spectrum's top is 202 cm⁻¹.", "On the zone's boundary, where a wave doubles the cell, the lowest mode at each point is 76i cm⁻¹ at L, 33 cm⁻¹ at A and 37 cm⁻¹ at M.", "With every imaginary mode, which is 2.1% of all, taken as a real one of the same size, the sums over the zone give a mean frequency of 103 cm⁻¹, a zero-point energy of 19.2 meV per atom, and at 298 K an entropy of 46.4 and a heat capacity of 24.3 J/(K·mol of atoms). The lowest gap in the spectrum runs from 145 to 164 cm⁻¹.", "The remaining notes are on the crystal's structure and ground state.", "The magnetic order is undecided, since the lowest states are too close to rank with confidence."]}, "run_times": {"this_property": ["r²SCAN single point, 28 runs (spin-polarised): from 2.2 min (12 atoms, 384 k-points) to 1.9 h (24 atoms, 192 k-points) on 16 vCPUs (AMD EPYC), summing to 20 h.", "r²SCAN single point, 3 runs (spin-polarised): from 15 min (12 atoms, 384 k-points) to 33 min (24 atoms, 192 k-points) on 32 vCPUs, summing to 71 min.", "r²SCAN single point, with its SCF unconverged, 12 runs (spin-polarised): from 14 min (12 atoms, 384 k-points) to 1.8 h (24 atoms, 192 k-points) on 16 vCPUs (AMD EPYC), summing to 13 h.", "phonopy, phonon spectrum and thermal properties from given force constants (6 atoms): 2 s on 4 vCPUs (AMD EPYC).", "Together these used 561 vCPU-hours."]}}